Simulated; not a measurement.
{"formula": "Cd(CH4N2S)2(SCN)2·2H2O", "space_group": "P-1", "property": "point defect", "of": {"defect": "S on O's site"}, "method": {"name": "HSE06 supercell at one k-point, with the atoms held where r²SCAN+rVV10 left them after a search in PBEsol, and corrected for its size", "program": "VASP 6.6.1, with our DFT code for the band gap and the permittivities, and pydefect 0.10.1 for the correction"}, "notes": ["Charges from +2 to −2 were calculated, in a supercell of 116 atoms whose images lie 10.3 Å apart. There, at one mean-value k-point, away from Γ, VASP relaxed 16 defect structures with PBEsol, and then, with r²SCAN+rVV10, the best at each charge that the defect held. A relaxation stops, often at its first step in the second functional, once it is predicted to gain under 4 meV more in the first or 8 meV in the second, and that gain is counted. One that runs out of steps may have up to 50 meV left. The size correction (after Kumagai and Oba) uses a static permittivity of 4.7 to 6.5 by axis.", "An electron that might trap itself beside it wasn't sought.", "The remaining notes are on the crystal's structure and ground state.", "The gap in r²SCAN+rVV10 is typically 20 to 30% too narrow, by our tests."], "caution": "Some of these results are doubtful; see the notes after them.", "structure": {"cell": {"a": 5.76, "b": 7.15, "c": 8.66, "alpha": 75.14, "beta": 77.95, "gamma": 89.74}, "sites": [["Cd", "1a", 0, 0, 0], ["C", "2i", 0.0767, 0.2039, 0.5646], ["C", "2i", 0.4949, 0.2272, 0.0258], ["O", "2i", 0.3088, 0.5721, 0.6831], ["N", "2i", 0.1527, 0.8458, 0.4002], ["N", "2i", 0.1701, 0.3281, 0.4224], ["N", "2i", 0.3062, 0.1471, 0.0765], ["H", "2i", 0.0651, 0.3797, 0.3423], ["H", "2i", 0.2255, 0.9452, 0.2947], ["H", "2i", 0.2567, 0.7861, 0.4793], ["H", "2i", 0.2858, 0.593, 0.7922], ["H", "2i", 0.3061, 0.4312, 0.6999], ["H", "2i", 0.3475, 0.3639, 0.39], ["S", "2i", 0.2424, 0.6621, 0.0414], ["S", "2i", 0.2591, 0.1133, 0.6981]], "relaxed_in": "r²SCAN+rVV10", "starting_structure": "a measured one from the Crystallography Open Database"}, "values": {"stable_charges": null, "transition_levels": null}, "ground_state": {"method": "r²SCAN+rVV10", "program": "our DFT code", "energy_above_hull_meV_per_atom": 88, "magnetic_order": "none"}, "notes_on_the_results": {"notes": ["VASP then ran HSE06 on four of the defect's structures and on the perfect cell, with the atoms held. Those are the states that were stable in r²SCAN or might become so, and the hybrid hasn't tested any other charge. The valence-band top is the perfect cell's highest level, moved by r²SCAN's step from its k-point to the true top, and the gap of 4.7 eV is HSE06's by our DFT code.", "Its levels in HSE06 aren't settled, since the study in r²SCAN, with self-interaction taken out, traps a hole on it, and the hybrid binds it less than that study does, and by under 0.6 eV if at all, on a structure from that study.", "Counting from the valence-band top, the study from r²SCAN+rVV10's energies, in the same gap, has (+1/0) at 0.69 eV; (0/−2) at 4.22 eV. That study's energy at a charge of +1 isn't plain r²SCAN's, whose self-interaction tends to spread a carrier. The trapped hole's energy is taken from its orbital, as calculated in the same structure without that carrier. Not all of that study's levels are settled.", "These further numbers aren't settled. By HSE06's own states, at +1, 0, −1 and −2, (+1/0) lies 0.12 eV inside the valence band, and (0/−2) lies 0.37 eV below the conduction-band bottom.", "The remaining notes are on the crystal's structure and ground state.", "Its volume ends 5% smaller than in the measured structure from which it began. The calculation leaves out thermal and zero-point expansion."], "on_the_method": {"known_error": "This sort of defect wasn't checked systematically, but donors' levels deeper than 0.1 eV were 0.3 eV from measured ones on average, and anion vacancies' 0.5 eV."}}, "run_times": {"this_property": ["Our DFT code, r²SCAN single point, 2 runs (29 atoms): 7 s (36 k-points) and 13 s (128 k-points) on 16 vCPUs (AMD EPYC).", "Our DFT code, r²SCAN single point with band energies, 4 runs (29 atoms, 36 k-points): from 8 s (bands at 45 k-points) to 11 s (bands at 71 k-points) on 16 vCPUs (AMD EPYC), summing to 38 s.", "Our DFT code, HSE06 single point with band energies (29 atoms, 18 k-points, bands at 5 k-points): 1.9 min on 16 vCPUs (AMD EPYC).", "Our DFT code, r²SCAN single point with band energies (29 atoms, 60 k-points, bands at 4 k-points): 8 s on 16 vCPUs (AMD EPYC).", "Our DFT code, r²SCAN DFPT Γ-point phonons, permittivity and Born charges with their ground state (29 atoms, 36 k-points, further k-points of its own for the field's response): 68 s on 16 vCPUs (AMD EPYC).", "pydefect, finite-size charge corrections, 27 runs: 2 to 6 s each on 4 vCPUs, summing to 75 s.", "Its runs, timed or not, include those on the perfect crystal, and the semilocal search for the defect's structures."]}}